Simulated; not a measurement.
{"formula": "Cs2PuCl4F2", "space_group": "C2/m", "property": "electric field gradients and quadrupole couplings", "method": {"name": "r²SCAN+U (U = 1 eV on Pu)", "program": "dft", "known_error": "In our tests on 74 crystals, none a known magnet or with a U, 83 quadrupole couplings lay typically 10% from the measured ones, but small ones can be far off, and in four salts with nearly degenerate d orbitals Fe's Mössbauer splittings were mostly 1.6 to 3 times too large."}, "notes": ["The gradients are for atoms at rest. Vzz is the tensor's principal value of largest size. A coupling is the size of eQVzz/h, for the isotope's tabulated quadrupole moment Q (Stone, IAEA, INDC(NDS)-0833, 2021).", "Spin–orbit coupling is left out, which can move the gradients at and beside Pu. In our tests it moved some heavy elements' by next to nothing, and Bi's in Bi₂Se₃ by over half.", "The gradients are those of the magnetic state, whose order, uneven filling of the orbitals or slight distortion can give a site a gradient or an asymmetry that the structure's symmetry forbids. Where it makes a site's atoms differ, the largest is given. An NQR line leaves out the hyperfine field of that order, which would split it.", "The remaining notes are on the crystal's structure and ground state.", "With spin–orbit coupling a gap in r²SCAN+U is usually too narrow, so it needn't be nearer the real one than the gap without.", "r²SCAN+U can choose the wrong magnetic order, or give one to a crystal that really has none."], "caution": "Some of these results are doubtful; see the notes after them.", "values": {"sites": {"Cs": {"Vzz_1e21_V_per_m2": 4.17, "asymmetry": 0.72, "isotope": "133Cs", "quadrupole_coupling_size_MHz": 0.346, "highest_NQR_line_MHz": 0.07}, "Pu": {"Vzz_1e21_V_per_m2": null}, "Cl": {"Vzz_1e21_V_per_m2": 5.7, "asymmetry": 0.37, "Vzz_axis": "towards a neighbouring Pu", "isotope": "35Cl", "quadrupole_coupling_size_MHz": 11.3, "highest_NQR_line_MHz": 5.75}, "F": {"Vzz_1e21_V_per_m2": -3.32, "asymmetry": 0.93}}}, "structure": {"cell": {"a": 12.047, "b": 7.739, "c": 5.885, "beta": 99.99}, "sites": [["Cs", "4i", 0.3332, 0, 0.6755], ["Pu", "2a", 0, 0, 0], ["Cl", "8j", 0.0976, 0.251, 0.8015], ["F", "4i", 0.1379, 0, 0.2711]], "relaxed_in": "r²SCAN+U (U = 1 eV on Pu)", "starting_structure": "a calculated one, made by putting other elements into a structure from the Materials Project or the Crystallography Open Database and relaxing it with the learned potential PET-OMat"}, "ground_state": {"method": "r²SCAN+U", "program": "dft", "energy_above_hull_meV_per_atom": 28, "magnetic_order": "ferromagnetic", "kind_of_order_is_decided_in_this_method": false}, "notes_on_the_results": {"notes": ["In 10²¹ V/m², Vzz comes out as −39.1 (asymmetry 0.62) at Pu. That isn't given as a value, since the f shell may be partly filled, and this calculation can't be relied on for which of its orbitals are filled.", "By Löwdin's projections, Cl's p orbital along the axis of Vzz holds 1.73 electrons, and the two across it 1.83 each on average. These counts move charge from anions to cations, so they compare only between sites with like neighbours, and to about 0.03 electron. In our tests an imbalance of under 0.2 electron followed the gradient poorly.", "Where the asymmetry is near 1, Vzz's sign and axis say little.", "The remaining notes are on the crystal's structure and ground state.", "The ground state's moments on plutonium are the spins alone, without the orbital moments that spin–orbit coupling brings. The real moments on plutonium, and their order, may be quite different, or they may vanish.", "The magnetic order is undecided, since the lowest states are too close to rank with confidence.", "The electrons with a U may settle in several states, and this is the lowest that a search found in this cell."]}, "run_times": {"this_property": ["r²SCAN+U single point with electric field gradients (9 atoms, 144 k-points, spin-polarised): 35 s on 16 vCPUs (Intel Xeon).", "r²SCAN+U single point (9 atoms, 144 k-points, spin-polarised): 45 s on 16 vCPUs (Intel Xeon).", "Together these used 21 vCPU-minutes."]}}